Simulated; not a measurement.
{"formula": "C36H34N2", "space_group": "P-1", "property": "relaxed structure and formation energy", "method": {"name": "r²SCAN+rVV10", "program": "dft", "known_error": "On molecular and organic crystals with hydrogen in our tests, none with a Hubbard U, it put 14 formation energies 0.1 eV per atom below their measured enthalpies, and made volumes 5% too small, on average. Its competing phases and elements may have used any of our builds. Put on one zero, their energies agreed within 0.13 meV per atom in nine of ten, but about one magnetic run in fifty ended in another state."}, "notes": ["The hull is built from a list of measured and predicted phases of these elements, in the same method. Most of those were relaxed by a learned potential and then loosely by DFT, which in a few left the potential's cell as it was.", "The formation energy leaves out zero-point energy, which matters with so much hydrogen.", "The cohesive energy is relative to free atoms, and not to free molecules.", "An organic compound can lie far above the hull and still keep, since its bonds change only over high barriers.", "The groups are judged by their atoms' distances, and leave out bonds to metals.", "A label such as C1 counts that element's sites, in the structure's order.", "The formation energy is relative to graphite, H₂ molecules and N₂ molecules.", "Our list of phases has no other structure of this formula, so none was compared.", "In a crystal of molecules, the gap in r²SCAN+rVV10 was typically 35 to 45% narrower than by G₀W₀ in our tests."], "structure": {"cell": {"a": 6, "b": 11.387, "c": 11.652, "alpha": 119.7, "beta": 105.06, "gamma": 93.46}, "sites": [["C", "2i", 0.0127, 0.1545, 0.2501], ["C", "2i", 0.0215, 0.8399, 0.5457], ["C", "2i", 0.0955, 0.8083, 0.6487], ["C", "2i", 0.1666, 0.0947, 0.4575], ["C", "2i", 0.1994, 0.0857, 0.2501], ["C", "2i", 0.2218, 0.7544, 0.1078], ["C", "2i", 0.2326, 0.6499, 0.1364], ["C", "2i", 0.2773, 0.0589, 0.3577], ["C", "2i", 0.3094, 0.049, 0.143], ["C", "2i", 0.3135, 0.5365, 0.7663], ["C", "2i", 0.3358, 0.1215, 0.078], ["C", "2i", 0.3466, 0.3044, 0.8054], ["C", "2i", 0.3538, 0.1975, 0.831], ["C", "2i", 0.373, 0.5458, 0.3413], ["C", "2i", 0.4303, 0.8324, 0.126], ["C", "2i", 0.4494, 0.505, 0.2129], ["C", "2i", 0.448, 0.6185, 0.1808], ["C", "2i", 0.4719, 0.055, 0.9931], ["H", "2i", 0.0516, 0.8247, 0.8325], ["H", "2i", 0.1098, 0.8136, 0.4685], ["H", "2i", 0.0535, 0.7761, 0.0711], ["H", "2i", 0.0695, 0.589, 0.1212], ["H", "2i", 0.1763, 0.3244, 0.7697], ["H", "2i", 0.1802, 0.4525, 0.6696], ["H", "2i", 0.192, 0.1337, 0.8134], ["H", "2i", 0.2422, 0.7576, 0.6523], ["H", "2i", 0.2016, 0.574, 0.3289], ["H", "2i", 0.2286, 0.0726, 0.5391], ["H", "2i", 0.2703, 0.2133, 0.0976], ["H", "2i", 0.25, 0.5628, 0.854], ["H", "2i", 0.3159, 0.4144, 0.1215], ["H", "2i", 0.3587, 0.4595, 0.3579], ["H", "2i", 0.3304, 0.627, 0.7567], ["H", "2i", 0.4267, 0.0109, 0.3639], ["H", "2i", 0.5038, 0.6346, 0.4352], ["N", "2i", 0.4268, 0.94, 0.0982]], "relaxed_in": "r²SCAN+rVV10", "before_relaxation": {"source": "a measured one from the Crystallography Open Database", "space_group": "P-1", "cell": {"a": 6.099, "b": 11.519, "c": 11.831, "alpha": 116.84, "beta": 104.61, "gamma": 91.84}, "sites": [["C", "2i", 0.0088, 0.1414, 0.2403], ["C", "2i", 0.0103, 0.8471, 0.5567], ["C", "2i", 0.0959, 0.8228, 0.6612], ["C", "2i", 0.18, 0.0933, 0.4498], ["C", "2i", 0.202, 0.0802, 0.2449], ["C", "2i", 0.2319, 0.7584, 0.1076], ["C", "2i", 0.2402, 0.6559, 0.1368], ["C", "2i", 0.2875, 0.0583, 0.3528], ["C", "2i", 0.3122, 0.0471, 0.14], ["C", "2i", 0.3327, 0.5405, 0.7683], ["C", "2i", 0.3365, 0.118, 0.075], ["C", "2i", 0.3545, 0.3026, 0.7984], ["C", "2i", 0.3601, 0.1977, 0.8255], ["C", "2i", 0.3748, 0.5512, 0.3444], ["C", "2i", 0.4329, 0.8332, 0.1278], ["C", "2i", 0.4453, 0.5111, 0.2194], ["C", "2i", 0.4452, 0.6222, 0.1844], ["C", "2i", 0.4712, 0.0539, 0.9926], ["H", "2i", 0.0501, 0.8418, 0.8304], ["H", "2i", 0.0812, 0.8232, 0.4903], ["H", "2i", 0.0908, 0.7775, 0.0742], ["H", "2i", 0.103, 0.6075, 0.1241], ["H", "2i", 0.2131, 0.3234, 0.7679], ["H", "2i", 0.217, 0.4749, 0.691], ["H", "2i", 0.2236, 0.1481, 0.812], ["H", "2i", 0.2247, 0.782, 0.6655], ["H", "2i", 0.2353, 0.5872, 0.3364], ["H", "2i", 0.2369, 0.0763, 0.5206], ["H", "2i", 0.2754, 0.1935, 0.084], ["H", "2i", 0.2857, 0.5605, 0.8458], ["H", "2i", 0.322, 0.435, 0.146], ["H", "2i", 0.3503, 0.4753, 0.3564], ["H", "2i", 0.353, 0.6191, 0.7602], ["H", "2i", 0.4185, 0.0197, 0.3594], ["H", "2i", 0.4942, 0.6166, 0.4196], ["N", "2i", 0.43, 0.9404, 0.0987]]}}, "values": {"formation_energy_eV_per_atom": -0.017, "energy_above_hull_meV_per_atom": 148, "cohesive_energy_eV_per_atom": 5.11, "band_gap_eV": 2.3, "gap_is_direct": false, "least_direct_gap_eV": 2.35, "density_g_per_cm3": 1.26, "volume_Å3_per_atom": 9.04, "magnetic_order": "none", "covalent_groups_of_non_metals_per_formula_unit": {"C36H34N2": 1}, "dimensions_of_bonding": 0, "is_polar": false, "nearest_neighbours_Å": {"C–H": 1.08, "C–N": 1.38, "C–C": 1.39}, "neighbours": {"C1, C2, C3, C4, C6, C7, C8, C11, C12 and C13": "1 H at 1.08 to 1.09 Å and 2 C at 1.39 to 1.41 Å (C–C–C 106 to 122°)", "C5 and C17": "3 C at 1.39 to 1.51 Å", "C9, C15 and C18": "2 C at 1.39 to 1.45 Å and 1 N at 1.38 to 1.41 Å", "C10 and C14": "3 H at 1.09 Å and 1 C at 1.52 to 1.54 Å", "C16": "1 H at 1.10 Å and 3 C (1 at 1.51, 1 at 1.52 and 1 at 1.54 Å)", "H1, H2, H3, H4, H5, H6, H7, H8, H9, H10, H11, H12, H13, H14, H15, H16 and H17": "1 C at 1.08 to 1.10 Å", "N": "3 C (1 at 1.38, 1 at 1.40 and 1 at 1.41 Å)"}, "lowest_mixture_of_other_formulas": [{"formula": "CH4", "space_group": "I-43m", "share_of_atoms": 0.486, "formation_energy_eV_per_atom": -0.258, "structure_is_from": "the Materials Project"}, {"formula": "C", "share_of_atoms": 0.403}, {"formula": "NH3", "space_group": "P2_13", "share_of_atoms": 0.111, "formation_energy_eV_per_atom": -0.365, "structure_is_from": "the Materials Project"}], "energy_above_that_mixture_meV_per_atom": 148}, "measured": ["Measured at an unlisted temperature: a = 6.099 Å, b = 11.519 Å, c = 11.831 Å, α = 116.84°, β = 104.61° and γ = 91.84° (Peng et al., Materials Chemistry Frontiers, 2018; COD 1554206). The relaxed volume is 8.0% smaller. In the measured cell, the relaxed fractional coordinates put every atom but H within 0.17 Å of its measured place, and every H within 0.33 Å. A measured place of H is often rough, above all where it was found with X-rays, which hardly see H and put it too near the atom that it is bonded to."], "notes_on_the_results": {"notes": ["DFT reaches this structure both by itself and after a learned potential has taken the relaxation's first steps. No distortion of lower symmetry was looked for, except any that an order of spins or orbitals brings, so the crystal may be unstable against one.", "Its volume ends 8% smaller than in the measured structure from which it began. The calculation leaves out thermal and zero-point expansion.", "The strongest bonds, judged by their lengths, form separate C₃₆H₃₄N₂ groups, and the shortest contact between those is H–H at 2.16 Å. Between atoms other than H it is C–C at 3.22 Å.", "No moments survive from a start with parallel spins.", "The band gap is indirect, from Γ to a point near k = (−0.19, 0.03, 0.49). The least direct gap lies at the zone-boundary point k = (0, 0, 0.5). Here k is in the reciprocal axes of the conventional cell."]}, "run_times": {"relaxation_and_ground_state": ["The learned potential PET-MAD, first guess at the structure, which DFT may not use (72 atoms): 60 s on 4 vCPUs (AMD EPYC).", "r²SCAN+rVV10 single point, 2 runs (72 atoms, 16 k-points, spin-polarised): 14 to 17 s each on 16 vCPUs (AMD EPYC).", "r²SCAN+rVV10 relaxation, 5 runs (72 atoms): from 9 s (12 k-points, 2 steps) to 45 s (16 k-points, 14 steps) on 16 vCPUs (AMD EPYC), summing to 2.0 min.", "r²SCAN+rVV10 single point with band energies, 2 runs (72 atoms, 16 k-points): 22 s (bands at 53 k-points) and 29 s (bands at 81 k-points) on 16 vCPUs (AMD EPYC).", "Together these used 58 vCPU-minutes."]}}